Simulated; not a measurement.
{"material": "amorphous P₁O₂.₁₄N₀.₂₄ on monolayer WS₂", "family": "amorphous insulators on monolayer channels", "design": {"channel": "WS2", "host": "P", "guest": null, "share": 0.1, "nitrogen": 0.1}, "what": "one periodic stack of amorphous P₁O₂.₁₄N₀.₂₄ and monolayer WS₂, with two interfaces", "formula": "W12H8N9O83P37S24", "method": "A stack is periodic, with one perfect trigonal prismatic sheet of 12 formula units between the two faces of a film of the insulator. The film was melted and quenched alone by the learned potential PET-MAD, with every mass set to 25 u, and four hydrogens on each face, which extra anions balance (two H₂O in an oxide). Restraints kept it within 21 Å, the anions apart, and each hydrogen on an anion near its face. That potential, with D3's dispersion, laid the sheet on the film and set the stack's height. Then r²SCAN+rVV10 relaxed its atoms for up to about eight steps at Γ, and r²SCAN at one other k-point lined up the sheet and the film's middle by the potentials at their atoms. The insulator's edges are medians over 4 cells of the glass alone, which PET-MAD quenched and r²SCAN relaxed. They are from PBE0 with 1/ε∞ of exact exchange, in one snapshot of PET-MAD's zero-point and 300 K vibrations. The sheet is cut from the 2H crystal, as r²SCAN+rVV10 relaxes that. Its edges are the free sheet's in HSE06, each moved as spin–orbit coupling moves r²SCAN's. The code is our DFT code, but for the crystal, the spin–orbit shifts and the glass's ε∞, which are VASP's.", "check_against_measurements": {"summary": "This method failed its check, against 20 barriers for holes by photoemission on MoS₂ and WS₂ of one or more layers. A change of insulator was 1.31 eV off (root mean square), where 0.5 was allowed and predicting no change gives 1.28. The values were 1.0 eV off, and the worst, one each of TiO₂ and ZnO, 2.5 eV. Three changes of channel on silica were 0.95 eV off, against 0.57. Six conduction edges by internal photoemission were from 0.4 eV too low to 1.4 eV too high. These figures are from before hydrogen was tethered to the anions in the melt. The channel's gap, which the barrier for electrons subtracts, is unchecked, as are the density, the permittivity and the bonds.", "properties": {}}, "caveats": ["The barriers rest on the dipoles of the film's faces, which the potential and the assumed amount of hydrogen set, and the standard errors leave that out. The potential feels no long-range field, and nothing keeps a film unpolarised. So a stack's barriers are for the film's middle, between faces whose own can differ by 2 eV. An insulator that is grown on a sheet may meet it quite differently, and its screening of the sheet's gap isn't included.", "A stack has a gap if r²SCAN gives it over 0.3 eV at its one k-point. The others are averaged in, and the mean is unsound if they are the majority.", "By our own rule, a cell is partly crystallised if its cations' strongest Bragg peak is over half a perfect crystal's. Glassy ones have 0.15 to 0.4 of it, and some lie between.", "The hybrid's gaps of these glasses can miss those of real films by about 2 eV either way. Silica's is 9.9 eV against a measured 8.9 (Afanas'ev and Stesmans, 2000).", "The quick quench leaves defects in some films, such as molecules of water, or silicon with under four anions."], "this_stack": {"electron_barrier_ev": 2.269, "hole_barrier_ev": 4.318, "r2scan_gap_at_one_k_point_ev": 1.818}, "mean_of_all_stacks": {"electron_barrier_ev": null, "hole_barrier_ev": null, "percent_with_a_gap": 43.75}, "partly_crystallised": false, "strongest_bragg_peak_of_the_cations": 0.222, "closest_pair_across_without_hydrogen": {"atoms": "S–O", "angstrom": 3.19}, "hydrogens_on_no_anion": 0, "oxygens_with_two_or_more_hydrogens": 1, "quench_ps": 14.7, "structure_from_learned_potential": {"lattice_angstrom": [[10.97, 0.0, 0.0], [-5.485, 9.5, 0.0], [0.0, 0.0, 28.366]], "sites_fractional": [["W", 0.1708, 0.6695, 0.0533], ["S", 0.8364, 0.3358, 0.9988], ["S", 0.8382, 0.3348, 0.1094], ["W", 0.3375, 0.0016, 0.0542], ["S", 0.0025, 0.6682, 0.9991], ["S", 0.006, 0.6695, 0.1096], ["W", 0.1707, 0.1687, 0.0541], ["S", 0.8372, 0.8347, 0.9994], ["S", 0.8376, 0.8365, 0.1098], ["W", 0.3382, 0.5015, 0.0534], ["S", 0.0044, 0.168, 0.9987], ["S", 0.0041, 0.1694, 0.1089], ["W", 0.5044, 0.8354, 0.0535], ["S", 0.1708, 0.5017, 0.9983], ["S", 0.1708, 0.5028, 0.1073], ["W", 0.504, 0.3351, 0.0549], ["S", 0.1707, 0.0017, 0.9992], ["S", 0.1714, 0.0026, 0.1094], ["W", 0.6709, 0.6688, 0.055], ["S", 0.338, 0.3341, 0.999], ["S", 0.3364, 0.3356, 0.1092], ["W", 0.8373, 0.0022, 0.0541], ["S", 0.5056, 0.6687, 0.9988], ["S", 0.5027, 0.669, 0.1091], ["W", 0.6709, 0.1689, 0.0543], ["S", 0.3382, 0.8364, 0.9984], ["S", 0.3379, 0.8347, 0.1084], ["W", 0.8379, 0.5018, 0.055], ["S", 0.5039, 0.169, 0.9994], ["S", 0.5035, 0.1675, 0.1097], ["W", 0.0039, 0.835, 0.0545], ["S", 0.6715, 0.5022, 0.0007], ["S", 0.6706, 0.5019, 0.1104], ["W", 0.0029, 0.3344, 0.0535], ["S", 0.6713, 0.0029, 0.9988], ["S", 0.67, 0.0015, 0.109], ["O", 0.748, 0.2282, 0.8538], ["P", 0.6945, 0.9917, 0.3494], ["O", 0.3417, 0.0273, 0.5478], ["O", 0.7042, 0.3733, 0.3968], ["P", 0.3551, 0.4457, 0.7453], ["O", 0.5637, 0.9433, 0.4737], ["P", 0.4076, 0.1203, 0.6531], ["P", 0.2811, 0.1383, 0.5618], ["O", 0.3002, 0.8865, 0.2129], ["O", 0.0645, 0.163, 0.7206], ["P", 0.5081, 0.823, 0.5121], ["P", 0.0682, 0.3038, 0.7424], ["P", 0.5203, 0.7595, 0.293], ["P", 0.9754, 0.5582, 0.3017], ["O", 0.8085, 0.9562, 0.3616], ["O", 0.5424, 0.3487, 0.5661], ["O", 0.4643, 0.8868, 0.5561], ["P", 0.9816, 0.2313, 0.5896], ["P", 0.5782, 0.4235, 0.684], ["O", 0.1959, 0.1793, 0.3926], ["P", 0.7214, 0.7443, 0.5502], ["P", 0.6713, 0.1668, 0.8097], ["O", 0.8143, 0.5116, 0.2888], ["O", 0.7119, 0.0837, 0.3095], ["O", 0.5308, 0.8896, 0.8831], ["P", 0.7923, 0.8069, 0.3855], ["O", 0.2896, 0.5311, 0.8327], ["O", 0.9516, 0.4358, 0.3345], ["O", 0.6324, 0.7978, 0.2594], ["O", 0.9691, 0.8404, 0.2799], ["O", 0.3949, 0.6922, 0.4941], ["O", 0.452, 0.4097, 0.7143], ["P", 0.3201, 0.4569, 0.3264], ["P", 0.6647, 0.0873, 0.4485], ["P", 0.3449, 0.259, 0.3833], ["O", 0.4395, 0.5989, 0.307], ["O", 0.2986, 0.3541, 0.2847], ["O", 0.3345, 0.3559, 0.7912], ["O", 0.0371, 0.0669, 0.4851], ["O", 0.4487, 0.571, 0.5988], ["O", 0.1129, 0.3486, 0.5657], ["P", 0.6578, 0.4466, 0.5358], ["O", 0.9211, 0.0913, 0.5606], ["O", 0.4172, 0.7833, 0.8048], ["O", 0.8069, 0.4368, 0.6356], ["P", 0.4414, 0.8991, 0.8461], ["O", 0.2219, 0.2986, 0.8747], ["O", 0.0756, 0.4977, 0.4123], ["O", 0.3039, 0.138, 0.6192], ["O", 0.8027, 0.443, 0.5458], ["O", 0.2536, 0.1161, 0.2662], ["O", 0.6312, 0.2747, 0.7845], ["N", 0.1941, 0.464, 0.3437], ["O", 0.9123, 0.4864, 0.8697], ["N", 0.8025, 0.0445, 0.6931], ["O", 0.6966, 0.4487, 0.7193], ["P", 0.9546, 0.5927, 0.8291], ["P", 0.6041, 0.311, 0.4351], ["P", 0.7886, 0.1709, 0.7148], ["P", 0.9928, 0.0143, 0.5323], ["O", 0.8049, 0.1765, 0.4669], ["O", 0.8672, 0.4998, 0.7832], ["O", 0.1735, 0.2413, 0.2122], ["O", 0.9607, 0.2453, 0.3799], ["O", 0.4597, 0.6033, 0.765], ["O", 0.6455, 0.8227, 0.5279], ["O", 0.6142, 0.1467, 0.5419], ["O", 0.3959, 0.7863, 0.2745], ["P", 0.9511, 0.0672, 0.6811], ["O", 0.2136, 0.4871, 0.2136], ["P", 0.1712, 0.208, 0.2646], ["P", 0.8705, 0.4232, 0.5928], ["P", 0.3041, 0.0626, 0.3077], ["N", 0.9374, 0.3113, 0.724], ["N", 0.5444, 0.3812, 0.8961], ["O", 0.565, 0.3509, 0.2631], ["P", 0.7052, 0.4364, 0.7749], ["P", 0.0143, 0.8294, 0.3267], ["P", 0.0443, 0.3934, 0.3689], ["O", 0.408, 0.018, 0.2905], ["O", 0.7745, 0.3231, 0.2277], ["O", 0.5255, 0.2843, 0.6589], ["N", 0.2216, 0.429, 0.7224], ["O", 0.6729, 0.1885, 0.6971], ["O", 0.1052, 0.6716, 0.8169], ["P", 0.7101, 0.384, 0.2571], ["O", 0.9764, 0.9595, 0.6615], ["O", 0.2951, 0.8703, 0.8583], ["O", 0.7771, 0.8143, 0.4364], ["O", 0.8623, 0.2701, 0.588], ["O", 0.0313, 0.5263, 0.5871], ["O", 0.8983, 0.6955, 0.839], ["O", 0.3503, 0.0488, 0.6971], ["N", 0.6188, 0.494, 0.8977], ["O", 0.7044, 0.759, 0.6042], ["O", 0.9618, 0.8575, 0.3735], ["P", 0.4127, 0.9201, 0.2461], ["O", 0.5534, 0.8384, 0.3422], ["O", 0.0451, 0.1452, 0.293], ["O", 0.6283, 0.5444, 0.6507], ["O", 0.5495, 0.7156, 0.6774], ["O", 0.0136, 0.6846, 0.3368], ["O", 0.1112, 0.02, 0.5657], ["O", 0.0186, 0.2058, 0.6382], ["P", 0.559, 0.6518, 0.6336], ["N", 0.0735, 0.2945, 0.7991], ["O", 0.48, 0.0561, 0.6201], ["O", 0.3926, 0.1828, 0.3434], ["O", 0.7056, 0.6896, 0.3537], ["O", 0.5131, 0.0431, 0.8185], ["P", 0.4855, 0.0414, 0.5644], ["O", 0.6382, 0.3948, 0.4815], ["O", 0.4035, 0.414, 0.3633], ["P", 0.4293, 0.6494, 0.8137], ["O", 0.0684, 0.5889, 0.2614], ["O", 0.5631, 0.1539, 0.4479], ["N", 0.6915, 0.6027, 0.5309], ["O", 0.5553, 0.692, 0.8465], ["O", 0.185, 0.9399, 0.3345], ["O", 0.645, 0.5101, 0.8], ["O", 0.5659, 0.0105, 0.23], ["N", 0.0879, 0.4941, 0.5005], ["O", 0.7335, 0.1112, 0.7739], ["O", 0.6462, 0.0375, 0.3955], ["P", 0.1573, 0.5234, 0.5522], ["P", 0.2101, 0.3464, 0.8281], ["O", 0.448, 0.2841, 0.4248], ["P", 0.9977, 0.5026, 0.4605], ["O", 0.8791, 0.8547, 0.5397], ["H", 0.1533, 0.5116, 0.2323], ["H", 0.6383, 0.0428, 0.2558], ["H", 0.2157, 0.5244, 0.1824], ["H", 0.1846, 0.3424, 0.2092], ["H", 0.5663, 0.7739, 0.8671], ["H", 0.2083, 0.7855, 0.8399], ["H", 0.8522, 0.3804, 0.8631], ["H", 0.7959, 0.6509, 0.8356]]}, "structure_after_r2scan": {"lattice_angstrom": [[10.97, 0.0, 0.0], [-5.485, 9.5, 0.0], [0.0, 0.0, 28.366]], "sites_fractional": [["W", 0.2299, 0.7107, 0.0507], ["S", 0.8961, 0.376, 0.9956], ["S", 0.8972, 0.3768, 0.1064], ["W", 0.3963, 0.0431, 0.0513], ["S", 0.0629, 0.7099, 0.9954], ["S", 0.0633, 0.7101, 0.1063], ["W", 0.2297, 0.2097, 0.0509], ["S", 0.8966, 0.8765, 0.9955], ["S", 0.8966, 0.8765, 0.1062], ["W", 0.3973, 0.5434, 0.0507], ["S", 0.063, 0.2095, 0.9954], ["S", 0.0629, 0.2098, 0.106], ["W", 0.5631, 0.8766, 0.0508], ["S", 0.2301, 0.5435, 0.9954], ["S", 0.2303, 0.5439, 0.1054], ["W", 0.5631, 0.3764, 0.051], ["S", 0.2301, 0.0432, 0.9956], ["S", 0.2294, 0.0432, 0.1064], ["W", 0.73, 0.7099, 0.0509], ["S", 0.3963, 0.3764, 0.9957], ["S", 0.3964, 0.3766, 0.1063], ["W", 0.8963, 0.043, 0.0508], ["S", 0.5636, 0.7102, 0.9954], ["S", 0.5634, 0.71, 0.1061], ["W", 0.7302, 0.2097, 0.0513], ["S", 0.3966, 0.8773, 0.9956], ["S", 0.3966, 0.8763, 0.1063], ["W", 0.8968, 0.5431, 0.0509], ["S", 0.5635, 0.2091, 0.9962], ["S", 0.5633, 0.2099, 0.1066], ["W", 0.0632, 0.8766, 0.0509], ["S", 0.73, 0.5429, 0.9956], ["S", 0.7301, 0.5432, 0.1063], ["W", 0.0628, 0.3761, 0.0506], ["S", 0.7298, 0.0435, 0.9955], ["S", 0.7297, 0.0426, 0.1064], ["O", 0.7082, 0.1696, 0.8445], ["P", 0.6887, 0.0017, 0.3487], ["O", 0.3481, 0.0514, 0.5387], ["O", 0.7079, 0.3821, 0.3928], ["P", 0.3224, 0.4099, 0.7443], ["O", 0.574, 0.9589, 0.472], ["P", 0.3952, 0.1299, 0.6463], ["P", 0.2811, 0.1573, 0.5528], ["O", 0.2797, 0.8906, 0.2205], ["O", 0.0263, 0.1249, 0.7187], ["P", 0.5024, 0.8322, 0.5077], ["P", 0.0344, 0.2651, 0.7431], ["P", 0.5145, 0.764, 0.2943], ["P", 0.979, 0.5694, 0.3108], ["O", 0.7963, 0.9587, 0.362], ["O", 0.5459, 0.3551, 0.5577], ["O", 0.4499, 0.8931, 0.5499], ["P", 0.9895, 0.2511, 0.5909], ["P", 0.5616, 0.4169, 0.6842], ["O", 0.2069, 0.1982, 0.4056], ["P", 0.7113, 0.7536, 0.5534], ["P", 0.6253, 0.1181, 0.8012], ["O", 0.8175, 0.5108, 0.2956], ["O", 0.7099, 0.0932, 0.3084], ["O", 0.4969, 0.8596, 0.8783], ["P", 0.7744, 0.8116, 0.3882], ["O", 0.2576, 0.4822, 0.8331], ["O", 0.9603, 0.4546, 0.3463], ["O", 0.6309, 0.8034, 0.2625], ["O", 0.9583, 0.8448, 0.2865], ["O", 0.3911, 0.7061, 0.4862], ["O", 0.4222, 0.3847, 0.7105], ["P", 0.3201, 0.4571, 0.3262], ["P", 0.6723, 0.1042, 0.4474], ["P", 0.3505, 0.2707, 0.3895], ["O", 0.4358, 0.6055, 0.3105], ["O", 0.3065, 0.3633, 0.2823], ["O", 0.304, 0.3138, 0.7881], ["O", 0.9999, 0.0434, 0.4793], ["O", 0.4369, 0.5413, 0.5957], ["O", 0.1282, 0.3797, 0.5755], ["P", 0.6705, 0.4641, 0.5337], ["O", 0.9398, 0.1292, 0.5543], ["O", 0.3655, 0.7328, 0.8047], ["O", 0.8038, 0.451, 0.6379], ["P", 0.3991, 0.8596, 0.8426], ["O", 0.1972, 0.2468, 0.8719], ["O", 0.0895, 0.4624, 0.4212], ["O", 0.301, 0.1549, 0.6103], ["O", 0.813, 0.461, 0.5479], ["O", 0.2663, 0.1208, 0.272], ["O", 0.5905, 0.2337, 0.7796], ["N", 0.1887, 0.453, 0.3437], ["O", 0.8497, 0.4188, 0.8751], ["N", 0.7764, 0.0276, 0.6819], ["O", 0.6696, 0.4282, 0.7214], ["P", 0.902, 0.5381, 0.8387], ["P", 0.6197, 0.3324, 0.4344], ["P", 0.7589, 0.147, 0.7086], ["P", 0.9835, 0.0228, 0.5296], ["O", 0.8143, 0.1914, 0.4648], ["O", 0.8232, 0.4601, 0.7893], ["O", 0.1525, 0.2113, 0.2179], ["O", 0.945, 0.2344, 0.3753], ["O", 0.4262, 0.5661, 0.765], ["O", 0.6304, 0.8222, 0.5281], ["O", 0.6209, 0.1523, 0.5428], ["O", 0.3876, 0.7811, 0.2736], ["P", 0.9268, 0.0495, 0.6742], ["O", 0.1445, 0.4326, 0.211], ["P", 0.1774, 0.2056, 0.2702], ["P", 0.8748, 0.4419, 0.5963], ["P", 0.3008, 0.0614, 0.3159], ["N", 0.9052, 0.2777, 0.7263], ["N", 0.4861, 0.2616, 0.8888], ["O", 0.5755, 0.3185, 0.2726], ["P", 0.664, 0.3982, 0.7771], ["P", 0.003, 0.8369, 0.3336], ["P", 0.0434, 0.3835, 0.3712], ["O", 0.3929, 0.9999, 0.3012], ["O", 0.806, 0.3276, 0.2374], ["O", 0.5198, 0.2913, 0.6516], ["N", 0.1868, 0.392, 0.723], ["O", 0.6572, 0.1818, 0.6882], ["O", 0.0539, 0.6186, 0.8291], ["P", 0.7253, 0.3705, 0.2667], ["O", 0.9541, 0.947, 0.6513], ["O", 0.2567, 0.8374, 0.8567], ["O", 0.7476, 0.8191, 0.4383], ["O", 0.8709, 0.2907, 0.5905], ["O", 0.0362, 0.547, 0.5935], ["O", 0.8454, 0.6379, 0.8526], ["O", 0.3309, 0.0627, 0.6902], ["N", 0.5449, 0.3752, 0.8951], ["O", 0.6758, 0.7559, 0.6064], ["O", 0.9445, 0.8607, 0.38], ["P", 0.3969, 0.9187, 0.2506], ["O", 0.5438, 0.8504, 0.3423], ["O", 0.0692, 0.1502, 0.3061], ["O", 0.6185, 0.5514, 0.6569], ["O", 0.496, 0.6919, 0.6733], ["O", 0.0059, 0.6948, 0.345], ["O", 0.1119, 0.0325, 0.5574], ["O", 0.0134, 0.2038, 0.6378], ["P", 0.5307, 0.6341, 0.6328], ["N", 0.0421, 0.2474, 0.7991], ["O", 0.4599, 0.0548, 0.6152], ["O", 0.3892, 0.1803, 0.3521], ["O", 0.6911, 0.6913, 0.357], ["O", 0.4668, 0.9955, 0.8104], ["P", 0.4816, 0.0511, 0.5599], ["O", 0.6754, 0.4292, 0.4781], ["O", 0.4054, 0.4158, 0.3627], ["P", 0.3924, 0.6077, 0.8143], ["O", 0.0791, 0.6053, 0.2725], ["O", 0.5751, 0.1755, 0.4498], ["N", 0.7041, 0.6212, 0.5331], ["O", 0.5197, 0.6598, 0.8466], ["O", 0.1718, 0.95, 0.3428], ["O", 0.5934, 0.46, 0.8026], ["O", 0.5474, 0.0171, 0.2335], ["N", 0.0843, 0.5, 0.5081], ["O", 0.6777, 0.0626, 0.7616], ["O", 0.6458, 0.0557, 0.3942], ["P", 0.1629, 0.5463, 0.5585], ["P", 0.1817, 0.2997, 0.8269], ["O", 0.4648, 0.3111, 0.4288], ["P", 0.0063, 0.4926, 0.4628], ["O", 0.8668, 0.8777, 0.5504], ["H", 0.0825, 0.4576, 0.2278], ["H", 0.6244, 0.0479, 0.2576], ["H", 0.1721, 0.486, 0.1817], ["H", 0.1371, 0.2968, 0.2109], ["H", 0.5304, 0.7466, 0.8653], ["H", 0.1651, 0.7448, 0.8452], ["H", 0.8017, 0.3171, 0.8638], ["H", 0.7438, 0.5922, 0.8565]]}, "definitions": "The barrier for holes is the channel's valence edge less the insulator's, and that for electrons is the insulator's conduction edge less the channel's. By our own rule, the glass's valence edge passes over one filled level for every 20 anions, which in oxides usually puts it 0.2 to 0.7 eV under the highest, and with nitrogen can put it further. Its conduction edge passes over up to as many empty levels that are spread over fewer than ten atoms.", "notes_on_the_results": {"why_null": "Most of this design's stacks have no gap, so charge can cross their interfaces and pin the line-up. The mean barriers are left null, as are those of each stack with no gap."}, "run_times": ["r²SCAN and HSE06 on the channel in our DFT code, 2 runs (3 to 12 atoms): 22 to 28 s each on 16 vCPUs (AMD EPYC, Intel Xeon).", "melt, quench and vibrations of the glass with PET-MAD, 6 runs (115 atoms): 1,892 to 2,780 s each on 4 vCPUs (AMD EPYC).", "r²SCAN relaxation of the glass in our DFT code, 4 runs (115 atoms): 360 to 850 s each on 16 vCPUs (AMD EPYC, Intel Xeon).", "levels of the glass in our DFT code, once with HSE06 and twice with dielectric-dependent PBE0, 4 runs (115 atoms): 270 to 405 s each on 16 vCPUs (AMD EPYC).", "r²SCAN relaxation of the glass in our DFT code, with no result, 2 runs: 661 to 1,967 s each on 16 vCPUs (AMD EPYC).", "melt and quench of the film with PET-MAD, 16 runs (137 atoms): 954 to 2,561 s each on 4 vCPUs (AMD EPYC, Intel Xeon).", "relaxation of the sheet on the film with PET-MAD and D3, 16 runs (173 atoms): 258 to 877 s each on 4 vCPUs (AMD EPYC, Intel Xeon).", "r²SCAN+rVV10 relaxation of the stack in our DFT code, 16 runs (173 atoms): 67 to 237 s each on 16 vCPUs (AMD EPYC, Intel Xeon)."]}